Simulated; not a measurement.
{"formula": "ZrTi4Te8", "space_group": "R-3m", "property": "plasma frequency and Fermi velocity", "method": {"name": "r²SCAN+rVV10", "program": "The DFT code and BoltzTraP2 26.3.1", "known_error": "In our tests on 28 metals, its plasma frequencies missed the measured ones by 13% in the median and were mostly too high, most of all in the magnets Fe and FeSn, at 1.7 and 2.6 times the measured."}, "notes": ["BoltzTraP2 interpolated the bands from 80 irreducible k-points. The sums over the Fermi surface are at 300 K, without spin–orbit coupling. The plasma frequency is Drude's, unscreened. All electrons are taken to have one mean free path λ, which isn't calculated. Correlations that make electrons heavier are left out.", "These are the figures of the magnetic order that is given, and can change much with that order.", "The remaining notes are on the crystal's structure and ground state.", "r²SCAN+rVV10 can give a metal moments that are too large, or that the real one lacks, and can choose the wrong order."], "caution": "The crystal's structure or ground state is in some doubt; see the notes after the results.", "values": {"plasma_frequency_eV": 2.38, "rms_fermi_velocity_1e5_m_per_s": 3.83, "resistivity_times_mean_free_path_1e-16_ohm_m2": 36.0, "lowest_plasma_frequency_eV": 2.2, "highest_plasma_frequency_eV": 2.47, "resistivity_times_mean_free_path_along_best_axis_1e-16_ohm_m2": 32.2, "resistivity_times_mean_free_path_along_worst_axis_1e-16_ohm_m2": 47.2, "spin_polarisation_of_current_percent": -27}, "structure": {"cell": {"a": 7.811, "c": 19.954}, "sites": [["Zr", "3a", 0, 0, 0], ["Ti", "3b", 0, 0, 0.5], ["Ti", "9d", 0.5, 0, 0.5], ["Te", "6c", 0, 0, 0.2486], ["Te", "18h", 0.1621, 0.8379, 0.5835]], "relaxed_in": "r²SCAN+rVV10", "starting_structure": "a calculated one from the Alexandria database"}, "ground_state": {"method": "r²SCAN+rVV10", "program": "dft", "energy_above_hull_meV_per_atom": 71, "magnetic_order": "ferromagnetic", "kind_of_order_is_decided_in_this_method": false}, "notes_on_the_results": {"notes": ["The plasma frequency is 2.47 eV in the ab plane and 2.20 along c, with a root mean square of 2.38.", "The resistivity times λ is 32.2 × 10⁻¹⁶ Ω m² in the ab plane and 47.2 along c, with a harmonic mean of 36.0.", "The mean plasma frequency is 1.44 eV for the majority spin and 1.90 eV for the minority spin, which add in squares. In these sums the two spins have 0.26 and 0.14 states per eV and atom, with root-mean-square velocities of 2.85 and 5.20 × 10⁵ m/s. With one relaxation time, the current's spin polarisation is 27%, in favour of the minority spin.", "The remaining notes are on the crystal's structure and ground state.", "The magnetic order is undecided, since the lowest states are too close to rank with confidence."]}, "run_times": {"this_property": ["r²SCAN+rVV10 single point with band energies, 3 runs (13 atoms, 400 k-points, spin-polarised): from 33 s (bands at 32 k-points) to 2.4 min (bands at 320 k-points) on 16 vCPUs (Intel Xeon), summing to 3.8 min.", "BoltzTraP2, band interpolation and Boltzmann transport, 2 runs (13 atoms, 13 bands): 3 s (32 irreducible k-points) and 4 s (80 irreducible k-points) on 4 vCPUs (AMD EPYC).", "Together these used 61 vCPU-minutes."]}}